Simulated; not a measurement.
{"formula": "Sc6MgTe2", "space_group": "P-62m", "property": "Bader charges", "method": {"name": "r²SCAN, with Bader's analysis of the density", "program": "our DFT code", "known_error": "In our tests on over 100 crystals, our DFT code's and VASP's mean charges of an element differed by 0.01 e in the median, and by about 0.3 e at most, in perchlorates, where our DFT code's match a calculation with all the electrons."}, "notes": ["Sites are numbered by element in the order of the structure's list, and are given only where an element's atoms differ by 0.05 e or more.", "A Bader charge is not an oxidation state: in a salt it's usually smaller, and in an alloy it also counts how the atoms share the space.", "Our own script averages the atoms' charges, and gives any maximum of the density on a bond between two like atoms of a non-metal or metalloid to those atoms.", "Electrons between the atoms, as in an electride, count as an atom's unless the density has a maximum there.", "The values leave out spin–orbit coupling."], "caution": "The crystal's structure or ground state is in some doubt; see the notes after the results.", "structure": {"cell": {"a": 7.903, "c": 3.889}, "sites": [["Sc", "3f", 0.3997, 0, 0], ["Sc", "3g", 0.7385, 0, 0.5], ["Mg", "1a", 0, 0, 0], ["Te", "2d", "1/3", "2/3", 0.5]], "relaxed_in": "r²SCAN", "starting_structure": "a calculated one from the Alexandria database"}, "values": {"mean_charges_e": {"Sc": 0.94, "Mg": -1.78, "Te": -1.92}, "charges_of_unlike_sites_e": {"Sc1": 0.99, "Sc2": 0.88}, "mean_basin_volumes_Å3": {"Sc": 17.2, "Mg": 31.5, "Te": 38.0}}, "ground_state": {"method": "r²SCAN", "program": "our DFT code", "energy_above_hull_meV_per_atom": 81, "magnetic_order": "ferromagnetic", "kind_of_order_is_decided_in_this_method": false}, "notes_on_the_results": {"notes": ["The remaining notes are on the crystal's structure and ground state.", "The magnetic order is undecided, since the lowest states are too close to rank with confidence. DFT often gives a metal weak moments that the real one lacks, so this one's may not be real."]}, "run_times": {"this_property": ["Our DFT code, r²SCAN single point with Bader charges (9 atoms, 686 k-points, spin-polarised): 57 s on 16 vCPUs (Intel Xeon)."]}}